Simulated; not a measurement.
{"formula": "Fr3MoF8", "space_group": "I-42m", "property": "magnetic ground state among collinear orders", "method": {"name": "r²SCAN+U (U = 2.7 eV on Mo)", "program": "dft", "known_error": "On oxides and halides with a U in our tests, it told rightly whether a magnet has a net moment or is an antiferromagnet in 158 of 184, missed measured ordered moments by 0.3 μB on average, and gave an order to 10 of 11 that really have none."}, "notes": ["The moments are spins alone, and a site's is that within a sphere whose radius is about 0.4 of its atom's shortest bond. That holds only a third to three quarters of a 4d or 5d ion's spin.", "The values with spin–orbit coupling rest on a further run, with no atom moved and the spins started along c. All the others leave it out.", "Nearly all the compounds of Fr from which the hull is built are copies of like elements' compounds, so a missing competing phase is likelier than usual.", "The gap in r²SCAN+U may be too narrow, but a U on Mo or W can also open a gap in a crystal that is really a metal.", "A U can give moments to a compound with one d electron that really has none, as it does the metal SrVO₃, and VO₂, whose ions really pair."], "caution": "Some of these results are doubtful; see the notes after them.", "structure": {"cell": {"a": 7.264, "c": 9.186}, "sites": [["Fr", "2a", 0, 0, 0], ["Fr", "4d", 0, 0.5, 0.25], ["Mo", "2b", 0, 0, 0.5], ["F", "8i", 0.1137, 0.1137, 0.3244], ["F", "8i", 0.1879, 0.1879, 0.5649]], "relaxed_in": "r²SCAN+U (U = 2.7 eV on Mo)", "starting_structure": "a guess, made by putting other elements into another crystal's structure, with its cell estimated from like compounds, by learned potentials and a fit to DFT's volumes"}, "values": {"magnetic_order": "ferromagnetic", "kind_of_order_is_decided_in_this_method": false, "net_moment_μB_per_formula_unit": 1.0, "magnetisation_T": 0.048, "site_moments_μB": {"Mo": 0.61}, "with_spin_orbit": {"sizes_of_spin_moments_μB": {"Mo": 0.61}, "net_spin_moment_μB_per_formula_unit": 1.0}, "without_it_on_the_same_k_points": {"sizes_of_spin_moments_μB": {"Mo": 0.61}, "net_spin_moment_μB_per_formula_unit": 1.0}, "list_of_orders": [{"order": "spins opposed in half of the Mo–Mo pairs at 6.89 Å and all at 7.26 Å", "energy_meV_per_magnetic_atom": -0.1}, {"order": "spins opposed in all of the Mo–Mo pairs at 6.89 Å and none at 7.26 Å", "energy_meV_per_magnetic_atom": -0.1}, {"order": "spins opposed in half of the Mo–Mo pairs at 6.89 Å and half at 7.26 Å", "energy_meV_per_magnetic_atom": 0.0}, {"order": "parallel spins", "energy_meV_per_magnetic_atom": 0}]}, "ground_state": {"method": "r²SCAN+U", "program": "dft", "energy_above_hull_meV_per_atom": 0}, "notes_on_the_results": {"notes": ["By their coarse meshes of k-points, the list's energies can be several meV off.", "The lowest orders that were compared lie within 1 meV per magnetic atom of each other, so in this method the crystal would order only below about 10 K, if at all, unless other pairs of spins couple more strongly.", "The magnetic order is undecided, since the lowest states are too close to rank with confidence. One of them has opposed spins and no net moment, and the values are for another.", "No state is clearly lower than this one, of those found from five collinear starts. The list's distances and energies, per Mo, are from rougher runs with fewer k-points, on the structure relaxed from parallel spins. With the full k-points, and relaxed only where that promised a gain, the best other state lies 0.1 meV per Mo lower. That is so slight that parallel spins are shown by convention. The gap depends on the order: in r²SCAN+U and on the same k-points, another state, with opposed spins and no net moment, has a gap that is 0.11 eV wider. The list leaves out the state without moments, which lies at +910.", "The electrons with a U may settle in several states, and this is the lowest that a search found in this cell."]}}